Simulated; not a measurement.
{"material": "amorphous Ge₂₃Sb₂₃Se₅₄", "nominal_atomic_percent": {"Ge": 23.0, "Sb": 23.0, "Se": 54.0}, "how_its_cells_were_made": "A learned potential (a NEP) cooled 6 melts of about 100 atoms (starting temperature 1200 K) at 0.7 K/ps, under 0.3 GPa, and another, PET-MAD, annealed them. VASP, in r²SCAN+rVV10 without spin, then relaxed each glass's atoms and volume at 0 K. The melts were cooled under a load, which was chosen to bring six trial glasses near their measured densities. So fast a quench leaves more disorder than a real glass has, and the composition may really crystallise or unmix.", "cell": "Number 5 of 6. One cell's values scatter about the glass's.", "atoms_in_the_cell": {"Ge": 22, "Sb": 22, "Se": 52}, "structure": {"method": "A learned potential's quench, last relaxed in r²SCAN+rVV10 by our DFT code.", "cubic_cell_side_angstrom": 14.182, "positions_angstrom": {"Ge": [[7.86, 5.29, 13.69], [7.55, 13.37, 4.41], [7.9, 6.29, 6.73], [1.98, 9.8, 2.56], [4.02, 5.25, 4.54], [12.06, 2.02, 11.23], [5.42, 10.26, 8.1], [1.59, 9.58, 13.22], [5.35, 6.35, 1.46], [12.47, 8.49, 3.13], [4.08, 13.82, 6.02], [9.23, 0.09, 12.55], [3.96, 11.31, 10.94], [4.53, 3.57, 10.88], [12.9, 7.5, 12.78], [12.8, 5.35, 9.9], [2.19, 2.08, 13.16], [9.55, 9.04, 6.46], [9.93, 9.54, 13.86], [1.86, 8.41, 4.62], [12.45, 1.65, 0.73], [5.84, 1.16, 13.36]], "Sb": [[11.05, 12.02, 8.69], [8.73, 4.32, 5.17], [5.99, 3.35, 4.7], [1.15, 2.6, 4.38], [2.63, 13.4, 12.0], [0.15, 12.87, 10.65], [1.06, 13.17, 3.88], [3.51, 11.83, 1.65], [5.56, 6.16, 8.23], [5.42, 10.07, 0.36], [1.27, 12.09, 14.1], [8.85, 7.76, 2.36], [13.05, 8.14, 6.79], [11.18, 0.89, 4.47], [8.33, 2.38, 7.24], [13.28, 13.7, 6.03], [8.11, 13.04, 1.23], [12.7, 4.9, 2.06], [2.02, 5.77, 10.61], [9.36, 3.57, 9.69], [1.52, 12.36, 8.16], [10.23, 9.88, 10.51]], "Se": [[9.9, 7.15, 7.85], [9.82, 7.12, 14.15], [7.6, 8.32, 5.32], [6.08, 11.72, 10.08], [11.49, 9.81, 5.2], [3.69, 1.12, 4.29], [5.36, 1.36, 11.03], [6.89, 11.54, 3.02], [0.93, 9.63, 6.44], [11.88, 0.24, 13.06], [5.04, 8.5, 2.42], [6.08, 8.35, 9.48], [11.28, 6.74, 10.98], [12.19, 14.06, 2.29], [1.33, 8.15, 0.91], [5.78, 2.94, 7.27], [12.79, 3.68, 4.3], [13.83, 1.06, 9.82], [14.05, 10.97, 3.0], [2.89, 3.66, 9.23], [3.35, 4.35, 12.83], [10.09, 10.19, 1.92], [8.31, 10.4, 12.44], [7.54, 0.92, 2.77], [5.79, 6.62, 13.36], [0.29, 6.18, 8.46], [7.34, 5.14, 2.04], [2.95, 11.85, 5.26], [8.04, 2.05, 13.71], [0.44, 2.66, 0.88], [2.85, 10.23, 9.09], [6.39, 13.38, 6.46], [3.94, 7.5, 5.46], [9.84, 1.02, 10.24], [3.43, 5.17, 2.22], [0.35, 1.67, 6.67], [2.17, 4.49, 5.8], [0.53, 8.56, 11.37], [10.86, 6.48, 3.54], [10.88, 3.41, 0.93], [6.26, 13.01, 13.48], [11.7, 3.75, 8.51], [4.06, 1.6, 0.64], [9.79, 12.88, 5.02], [8.83, 10.85, 7.84], [11.93, 9.97, 12.68], [0.02, 6.91, 4.34], [6.42, 4.98, 10.43], [3.36, 14.17, 8.28], [12.7, 10.0, 8.84], [14.16, 4.59, 11.72], [3.92, 9.29, 12.46]]}}, "density": {"method": "The volume that VASP's r²SCAN+rVV10 gave after the learned potential's quench.", "known_error": "It was about 4% under the measured density in 32 chalcogenide glasses and films.", "g_per_cm3": 4.88}, "thermal_conductivity": {"method": "Calculated by the harmonic theory of Allen and Feldman, in r²SCAN+rVV10 without spin, by our plane-wave PAW DFT code. That relaxed the cell's atoms again at its volume, to 0.003 eV/Å, and found its force constants by perturbation theory, at 300 eV and Γ. They were interpolated to 4×4×4 wavevectors, with the long-ranged forces of the Born charges. A mode's diffusivity sums its couplings to the others by the heat flux, and we gave that sum's delta function a Gaussian's standard deviation of 0.39 meV, which is four spacings of the lower half of the modes. The modes have Bose–Einstein statistics, and the structure is frozen at every temperature. Anharmonicity, the long free paths of sound waves, any electrons' heat and a film's interfaces are left out.", "known_error": "It usually reads low, and it failed its check on changes. For about 35 chalcogenide glasses and films at room temperature, it gave a median of about 0.75 of the measured value, and 0.6 to 1.15 for eight in ten. Most bulk selenides read about 0.7, as did Ge₂Sb₂Te₅, the best-measured film, while one laboratory's films and two Te-rich glasses mostly read high. It followed the changes among bulk Ge–Ga–Se glasses, but among like tellurides it did worse than assuming none. Other temperatures are unchecked, and many such glasses soften or crystallise below 600 K.", "at_300_k_w_per_m_k": 0.165, "along_x_y_and_z_at_300_k_w_per_m_k": [0.174, 0.149, 0.17], "by_temperature_w_per_m_k": {"100 K": 0.15, "150 K": 0.158, "200 K": 0.162, "250 K": 0.164, "300 K": 0.165, "400 K": 0.166, "500 K": 0.166, "600 K": 0.166}}, "dielectric_response": {"method": "Perturbation theory in r²SCAN+rVV10 by our DFT code, on one shifted k-point, with the ions' part from the harmonic modes at Γ. One soft mode can dominate that part in a cell.", "known_error": "These weren't checked against measurements, and defect levels in a quenched cell's gap can inflate them. In 99 chalcogenide cells the electronic constant was a median 6% above that of a method in VASP, and the static one 9%.", "electronic_dielectric_constant": 9.94, "static_dielectric_constant": 18.0, "mean_born_charges_e": {"Ge": 2.36, "Sb": 1.96, "Se": -1.82}}, "run_times": ["r²SCAN+rVV10 relaxation, perturbation theory with a field and Allen–Feldman sums in our DFT code (96 atoms): 1,140 s on 16 vCPUs (AMD EPYC)."]}